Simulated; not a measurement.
{"formula": "GdC6N9", "space_group": "Cmcm", "property": "relaxed structure and formation energy", "method": {"name": "r²SCAN", "program": "dft", "known_error": "On compounds other than oxides and halides in our tests, it missed measured formation enthalpies by 0.06 eV per atom and volumes by 1.6% on average. Its competing phases and elements may have used any of our builds. Put on one zero, their energies agreed within 0.13 meV per atom in nine of ten, but about one magnetic run in fifty ended in another state."}, "notes": ["The hull is built from a list of measured and predicted phases of these elements, in the same method. Most of those were relaxed by a learned potential and then loosely by DFT, which in a few left the potential's cell as it was.", "A label such as C1 counts that element's sites, in the structure's order.", "Our list of phases has no other structure of this formula, so none was compared.", "The gap in r²SCAN is typically 20 to 30% too narrow, by our tests.", "r²SCAN can choose the wrong magnetic order, or give one to a crystal that really has none."], "caution": "Some of these results are doubtful; see the notes after them.", "values": {"formation_energy_eV_per_atom": -0.025, "energy_above_hull_meV_per_atom": 288, "cohesive_energy_eV_per_atom": 5.83, "band_gap_eV": 3.67, "gap_is_direct": false, "least_direct_gap_eV": 3.68, "density_g_per_cm3": 2.59, "volume_Å3_per_atom": 14.22, "magnetic_order": "ferromagnetic", "kind_of_order_is_decided_in_this_method": false, "net_moment_μB_per_formula_unit": 7.0, "dimensions_of_bonding": 3, "is_polar": false, "nearest_neighbours_Å": {"C–N": 1.17, "Gd–N": 2.44}, "neighbours": {"Gd": "9 N (6 at 2.44, 1 at 2.81 and 2 at 2.91 Å)", "C1 and C2": "2 N at 1.17 to 1.30 Å (175 to 176° apart)", "N1 and N2": "2 C at 1.30 Å (119 to 121° apart) and 1 Gd at 2.81 to 2.91 Å", "N3 and N4": "1 C at 1.17 Å and 1 Gd at 2.44 Å"}, "lowest_mixture_of_other_formulas": [{"formula": "N2", "space_group": "Pa-3", "share_of_atoms": 0.375, "formation_energy_eV_per_atom": -0.016, "structure_is_from": "the Materials Project"}, {"formula": "Gd2(CN2)3", "space_group": "C2/m", "share_of_atoms": 0.344, "formation_energy_eV_per_atom": -0.894, "structure_is_by_analogy": true}, {"formula": "C", "share_of_atoms": 0.281}], "energy_above_that_mixture_meV_per_atom": 288}, "structure": {"cell": {"a": 7.714, "b": 11.497, "c": 10.264}, "sites": [["Gd", "4c", 0, 0.2137, 0.25], ["C", "8g", 0.1452, 0.9123, 0.25], ["C", "16h", 0.1462, 0.3562, 0.5527], ["N", "4c", 0, 0.9692, 0.25], ["N", "8f", 0, 0.3455, 0.0082], ["N", "8g", 0.2199, 0.3668, 0.25], ["N", "16h", 0.2162, 0.1378, 0.0991]], "relaxed_in": "r²SCAN", "before_relaxation": {"source": "a calculated one from the Materials Project", "space_group": "Cmcm", "cell": {"a": 7.824, "b": 11.587, "c": 10.295}, "sites": [["Gd", "4c", 0, 0.2146, 0.25], ["C", "8g", 0.1422, 0.9159, 0.25], ["C", "16h", 0.1438, 0.3526, 0.5521], ["N", "4c", 0, 0.9748, 0.25], ["N", "8f", 0, 0.3408, 0.0101], ["N", "8g", 0.2259, 0.3669, 0.25], ["N", "16h", 0.2209, 0.1382, 0.1009]]}}, "notes_on_the_results": {"notes": ["DFT reaches this structure both by itself and after a learned potential has taken the relaxation's first steps. No distortion of lower symmetry was looked for, except any that an order of spins or orbitals brings, so the crystal may be unstable against one.", "The lowest orders that were compared lie within 1 meV per magnetic atom of each other, so in this method the crystal would order only below about 10 K, if at all, unless other pairs of spins couple more strongly.", "The formation energy is relative to ferromagnetic hcp Gd, graphite and N₂ molecules.", "The relaxed crystal is itself among the listed phases, one from the Materials Project, and the Materials Project or the COD lists a sample in its space group.", "The magnetic order is undecided, since the lowest states are too close to rank with confidence.", "The gap depends on the order: in r²SCAN and on the same k-points, another state, with opposed spins and no net moment, has a gap that is 0.05 eV wider.", "The band gap runs from the top of the valence bands at Γ in the majority spin to the bottom of the conduction bands at Γ in the other. The least direct gap within one spin lies at Γ."]}, "run_times": {"relaxation_and_ground_state": ["The learned potential PET-OMat, first guess at the structure, which DFT may not use (32 atoms): 14 s on 4 vCPUs (Intel Xeon).", "r²SCAN single point, 7 runs (32 atoms, spin-polarised): from 15 s (16 k-points, light settings) to 32 s (24 k-points) on 4 vCPUs (AMD EPYC), summing to 2.5 min.", "r²SCAN single point, 9 runs (spin-polarised): from 9 s (64 atoms, 8 k-points, light settings) to 27 s (32 atoms, 96 k-points) on 16 vCPUs (AMD EPYC), summing to 2.1 min.", "r²SCAN relaxation, 3 runs (32 atoms, spin-polarised): from 15 s (24 k-points, 2 steps) to 33 s (18 k-points, 12 steps) on 16 vCPUs (AMD EPYC), summing to 66 s.", "r²SCAN single point with band energies, 2 runs (32 atoms, 96 k-points, spin-polarised): 19 s (bands at 4 k-points) and 28 s (bands at 44 k-points) on 16 vCPUs (AMD EPYC).", "Together these used 75 vCPU-minutes."]}}